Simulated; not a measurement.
{"property": "migration barrier of a dopant or an impurity", "host": "In2O3", "host_structure": "bixbyite", "guest": "Ni", "defect": "interstitial Ni", "charge": 2, "unpaired_electrons": 2, "choice_of_charge": "A rough first look in r²SCAN tried the charges +2, +1 and 0. This one was taken as the lowest of those over part of the gap. It needn't be the stable one at a given Fermi level.", "definition": "The highest point of the lowest path that was found on which the guest can travel without end in at least one direction, counted from the defect's lowest form (a form is a relaxed local minimum), at a fixed charge and spin. As for diffusion in equilibrium, the path needn't pass through that form, though a guest that starts there has to get out of it first. The guest may take a host atom's site while that atom stays beside it (within 3.3 Å for the lowest form, unless the path has a lower one, and about 4.7 Å on the way, or 0.3 Å more in the larger cell). It leaves out the energy to form the defect, and any trapping at others.", "method": "Plane-wave PAW DFT in our DFT code, on the host's r²SCAN lattice, with the supercell fixed and all atoms free. Forms were relaxed from many starts and joined by climbing-image elastic bands, in r²SCAN at 420 eV, in 80 sites with one mean-value k-point. The search then went on from its low forms and hops in 320 sites with one mean-value k-point. In all it took 105 relaxations and 30 bands in r²SCAN. r²SCAN's barrier is from single points on the deciding structures, at 520 eV with 2×2×2 k-points. HSE06's adds to each of those the change from r²SCAN to HSE06 in the 80-site cell, where both relaxed the forms and the bands. HSE06 had no search of its own. The number of unpaired electrons was held, and a path on which it changes could be lower. A charged cell has a uniform background, and no correction, which would nearly cancel in a barrier. There is no zero-point, thermal, spin–orbit or added dispersion term.", "known_errors": "Against measured barriers of interstitials, r²SCAN missed 13 in covalent semiconductors, mostly silicon, by 0.11 eV on average (at worst 0.75 too low); 5 of H, Li and He in TiO₂, SnO₂ and In₂O₃ by 0.42 eV on average (at worst 1.15 too low); and 10 loosely measured ones, most in nitrides, by 0.43 eV on average (at worst 1.15 too low). HSE06 did about as well. None was of a halogen or in HfO₂, ZrO₂ or Al₂O₃, and a measured barrier can include trapping or be along a harder direction. The search can miss a lower form or path. A second one, with other random starts and twice the effort, moved 3 of 97 barriers by over 0.1 eV. VASP, on the same structures, came within 0.02 eV of 18 r²SCAN barriers of closed-shell defects in hosts with a gap, on average, and 0.11 at worst.", "migration_barrier_eV": {"r2SCAN": 1.24, "HSE06": 1.23}, "r2SCAN_barrier_is_for_travel": "in all three dimensions", "directions": {"about": "These are r²SCAN's as relaxed, and those by extent count from form A. Directions and planes are in the conventional cell, and stand for their equivalents, which together may span more dimensions than one path does. All but the lowest had a lighter search, and so are upper bounds.", "r2SCAN_barriers_by_extent_of_travel_eV": {"in all three dimensions": 1.24}}, "path": {"about": "Structures and energies here are r²SCAN's as relaxed, before the final single points, and energies count from form A. A letter stands for all of a form's copies by symmetry, and a hop may be taken either way. Up to five of the lowest forms are listed, with those on the path. Other atoms than those named may lie well off their sites.", "forms": {"A": {"r2SCAN_energy_eV": 0.0, "is": "Ni between the sites. Nearest to the guest are 6 O at 2.08 to 2.24 Å and 1 In at 2.59 Å."}, "B": {"r2SCAN_energy_eV": 0.22, "is": "Ni between the sites. Nearest to the guest are 6 O at 2.12 Å."}, "C": {"r2SCAN_energy_eV": 0.72, "is": "Ni between the sites. Nearest to the guest are 4 O at 1.93 to 2.04 Å and 2 O at 2.41 to 2.42 Å."}, "D": {"r2SCAN_energy_eV": 1.05, "is": "Ni 0.8 Å from a site of In, with a displaced In atom 2.6 Å from it. Nearest to the guest are 3 O at 1.88 Å."}, "E": {"r2SCAN_energy_eV": 1.35, "is": "Ni 0.5 Å from a site of In, with a displaced In atom 2.6 Å from it. Nearest to the guest are 3 O at 1.96 to 1.99 Å and 2 O at 2.25 to 2.29 Å."}}, "hops": [{"hop": 1, "between": ["A", "C"], "largest_moves": "Ni by 2.2 Å", "r2SCAN_energies_along_it_eV": [0.0, 0.18, 0.84, 1.24, 0.9, 0.72], "is_the_highest": true, "its_moments_or_occupations_change_on_the_way": true}], "a_sequence_of_hops_that_repeats": [1, 1], "at_the_highest_saddle": "Nearest to the guest are 3 O at 1.81 to 1.96 Å."}, "r2SCAN_as_relaxed_by_sites_in_the_supercell_eV": {"80": 1.12, "320": 1.24, "80, for the larger cell's form and saddle": 1.12}, "structures": {"about": "The cells are the host's r²SCAN ones. The atoms are those within 4.5 Å of the guest, in Å from it, as r²SCAN relaxed them. The saddle needn't lie beside the lowest form.", "space_group": "Ia-3 (206)", "conventional_cell_ang": [[10.157, 0.0, 0.0], [0.0, 10.157, 0.0], [0.0, 0.0, 10.157]], "supercell_ang": [[-10.157, 10.157, 10.157], [10.157, -10.157, 10.157], [10.157, 10.157, -10.157]], "lowest_form": ["Ni 0.00 0.00 0.00", "O 0.10 -2.07 -0.08", "O -2.07 0.08 -0.10", "O 0.08 0.10 2.07", "O -0.24 0.09 -2.23", "O 2.23 -0.24 -0.09", "O 0.09 2.23 0.24", "In -1.50 -1.50 1.50", "In 1.42 -1.37 -1.76", "In -1.37 1.76 -1.42", "In 1.76 1.42 1.37", "O -2.65 -2.72 0.27", "O -0.27 -2.65 2.73", "O -2.73 -0.27 2.65", "O 2.50 0.15 -2.88", "O 2.88 2.50 -0.15", "O 0.15 2.88 -2.50", "In -1.25 -3.43 -1.30", "In -3.43 1.30 1.25", "In 1.30 -1.25 3.43", "O 0.13 -2.69 -2.87", "O 2.87 0.13 2.69", "O -2.69 2.87 -0.13", "In -3.80 -1.26 -0.95", "In 0.96 -3.80 1.26", "In -1.26 0.96 3.80", "In 0.96 1.31 -3.82", "In 1.31 3.82 -0.96", "In 3.82 0.96 -1.31", "In -1.24 -1.24 -3.81", "In -1.24 3.81 1.24", "In 3.81 -1.24 1.24", "O -2.64 -2.20 -2.47", "O 2.47 -2.64 2.20", "O -2.20 2.47 2.64"], "highest_saddle": ["Ni 0.00 0.00 0.00", "O -0.16 -1.51 -0.98", "O -0.43 1.03 1.43", "O 1.71 0.47 -0.82", "In -2.32 -0.68 0.75", "In 1.20 2.30 0.57", "O -0.88 -1.77 1.85", "In 0.83 -0.50 -2.63", "In 0.78 -0.45 2.76", "O -2.74 0.79 -0.83", "O 1.90 -1.85 1.49", "O 2.29 0.94 1.91", "In 0.44 -3.07 0.52", "O -0.41 3.21 -0.45", "In 3.29 -0.45 0.51", "O -0.81 0.86 -3.16", "In -1.77 2.38 -2.02", "O -3.17 -2.02 -0.55", "In -1.76 -2.69 -2.11", "O -3.33 0.60 1.96", "In -1.85 1.79 3.11", "O 2.37 3.29 -0.93", "O -0.44 -1.91 -3.68", "O -0.40 0.53 4.19", "O 1.99 0.99 -3.63", "In 3.32 1.77 -2.08", "O -0.81 -4.17 -0.92", "O 2.39 -1.82 -3.24"]}, "warnings_in_any_run_including_those_set_aside": {"cutoff_below_recommended": "The cutoff of 420 eV is below the recommended 500 eV.", "changed_orbitals": "An atom's p, d or f electrons moved to other orbitals or atoms between two SCF runs.", "changed_spin": "The magnetic moment of an atom or the cell changed by 0.3 Bohr magnetons between two SCF runs.", "lost_moment": "An atom or the cell lost its initial magnetic moment.", "neb_electronic_states": "The barrier may be based on energies from two different electronic states.", "band_order_not_read": "Two electronic states cross at the path's highest point.", "neb_end_point": "The last end point is at least 0.535 eV higher than another geometry on the same side of the energy maximum, so the barrier from this end point is underestimated."}, "run_times": ["a first look at one charge, with several r²SCAN relaxations side by side, in our DFT code (81 atoms): 354 s on 16 vCPUs (AMD EPYC).", "a stretch of the search, which is many r²SCAN relaxations and elastic bands, in our DFT code, 3 runs (81 atoms): 1,761 to 6,842 s each on 16 vCPUs (AMD EPYC).", "r²SCAN single point, in our DFT code, 4 runs (81 atoms): 12 to 25 s each on 16 vCPUs (AMD EPYC).", "a stretch of the search, which is many r²SCAN relaxations and elastic bands, in our DFT code, 2 runs (321 atoms): 6,285 to 7,483 s each on 32 vCPUs (Intel Xeon).", "r²SCAN single point, at the higher cutoff and on the finer mesh, in our DFT code, 2 runs (321 atoms): 670 to 1,131 s each on 32 vCPUs (AMD EPYC).", "relaxations in r²SCAN and then in HSE06, in our DFT code (81 atoms): 177 s on 16 vCPUs (AMD EPYC).", "elastic bands in r²SCAN and then in HSE06, with their ends' relaxations, in our DFT code (81 atoms): 1,558 s on 16 vCPUs (AMD EPYC).", "HSE06 single point, in our DFT code (81 atoms): 175 s on 16 vCPUs (AMD EPYC)."]}